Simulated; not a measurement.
{"formula": "CsGaO2", "space_group": "Pbca", "property": "effective masses", "method": {"name": "r²SCAN without spin–orbit coupling or phonons, as the bare bands' conductivity masses, averaged over each edge's carriers at 300 K", "program": "The DFT code and BoltzTraP2 26.3.1", "known_error": "We have no test on bands as narrow as its holes', whose masses depend strongly on the functional, and whose real carriers often hop as small polarons, while in our tests the electrons' masses of 12 semiconductors were 8% off HSE06's."}, "notes": ["A carrier's mass is the harmonic mean over directions.", "The distance to the next band is the least at one k-point, among the states within 0.1 eV of the edge.", "Coordinates of k are in the reciprocal axes of the conventional cell.", "The remaining notes are on the crystal's structure and ground state.", "The gap in r²SCAN is typically 20 to 30% too narrow, by our tests."], "caution": "The crystal's structure or ground state is in some doubt; see the notes after the results.", "structure": {"cell": {"a": 5.831, "b": 11.713, "c": 16.663}, "sites": [["Cs", "8c", 0.2102, 0.2436, 0.1871], ["Cs", "8c", 0.2489, 0.0074, 0.5627], ["Ga", "8c", 0.2235, 0.2437, 0.4373], ["Ga", "8c", 0.2466, 0.0041, 0.8121], ["O", "8c", 0.0386, 0.5119, 0.2292], ["O", "8c", 0.0593, 0.7242, 0.0146], ["O", "8c", 0.1979, 0.6069, 0.3889], ["O", "8c", 0.2066, 0.1455, 0.859]], "relaxed_in": "r²SCAN", "starting_structure": "a calculated one from the Materials Cloud three-dimensional crystals database, as copied in the data set Massive Atomic Diversity"}, "values": {"electron_mass_mₑ": 0.36, "electron_density_of_states_mass_mₑ": 0.35, "effective_density_of_conduction_states_at_300_K_per_cm3": 5.2e+18, "conduction_bottom_at": "Γ", "distance_to_the_next_conduction_band_eV": 0.64, "hole_mass_mₑ": 8.2, "hole_masses_by_direction_mₑ": {"along b": 5.1, "along c": 8.8, "along a": 18}, "hole_density_of_states_mass_mₑ": 11, "effective_density_of_valence_states_at_300_K_per_cm3": 9.3e+20, "valence_top_at": "near k = (0.18, 0, 0)", "distance_to_the_next_valence_band_eV": 0.0}, "ground_state": {"method": "r²SCAN", "program": "dft", "energy_above_hull_meV_per_atom": 12, "magnetic_order": "none"}, "notes_on_the_results": {"notes": ["The valence band comes within 0.02 eV of its top at Γ too.", "The remaining notes are on the crystal's structure and ground state.", "The crystal lies 12 meV per atom above another structure of this formula, one built by analogy with a form of CsCoO₂, in space group Cmce."]}, "run_times": {"this_property": ["r²SCAN single point with band energies, 7 runs (64 atoms, 8 k-points): from 11 s (bands at 1 k-point) to 6.2 min (bands at 320 k-points) on 16 vCPUs, summing to 20 min.", "BoltzTraP2, band interpolation and Boltzmann transport (64 atoms, 34 bands, 323 irreducible k-points): 7 s on 4 vCPUs (AMD EPYC).", "Together these used 5.3 vCPU-hours."]}}